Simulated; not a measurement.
{"formula": "LaMg8Pd4", "space_group": "I4/mmm", "property": "plasma frequency and Fermi velocity", "method": {"name": "r²SCAN", "program": "The DFT code and BoltzTraP2 26.3.1", "known_error": "In our tests on 28 metals, its plasma frequencies missed the measured ones by 13% in the median and were mostly too high, most of all in the magnets Fe and FeSn, at 1.7 and 2.6 times the measured."}, "notes": ["BoltzTraP2 interpolated the bands from 574 irreducible k-points. The sums over the Fermi surface are at 300 K, without spin–orbit coupling. The plasma frequency is Drude's, unscreened. All electrons are taken to have one mean free path λ, which isn't calculated. Correlations that make electrons heavier are left out."], "values": {"plasma_frequency_eV": 3.65, "rms_fermi_velocity_1e5_m_per_s": 4.57, "resistivity_times_mean_free_path_1e-16_ohm_m2": 18.3, "lowest_plasma_frequency_eV": 3.13, "highest_plasma_frequency_eV": 3.89, "resistivity_times_mean_free_path_along_best_axis_1e-16_ohm_m2": 16.7, "resistivity_times_mean_free_path_along_worst_axis_1e-16_ohm_m2": 22.7}, "structure": {"cell": {"a": 9.472, "c": 5.635}, "sites": [["La", "2a", 0, 0, 0], ["Mg", "8i", 0.3393, 0, 0], ["Mg", "8j", 0.2787, 0.5, 0], ["Pd", "8f", 0.25, 0.25, 0.25]], "relaxed_in": "r²SCAN", "starting_structure": "a calculated one from the Alexandria database"}, "ground_state": {"method": "r²SCAN", "program": "dft", "energy_above_hull_meV_per_atom": 51, "magnetic_order": "none"}, "notes_on_the_results": {"notes": ["The plasma frequency is 3.89 eV in the ab plane and 3.13 along c, with a root mean square of 3.65. On their own k-mesh, these sums have 0.48 states per eV and atom at the Fermi level.", "The resistivity times λ is 16.7 × 10⁻¹⁶ Ω m² in the ab plane and 22.7 along c, with a harmonic mean of 18.3."]}, "run_times": {"this_property": ["r²SCAN single point with band energies (13 atoms, 180 k-points, bands at 42 k-points): 17 s on 4 vCPUs (AMD EPYC).", "r²SCAN single point with band energies, 6 runs (13 atoms, 180 k-points): from 12 s (bands at 94 k-points) to 31 s (bands at 320 k-points) on 16 vCPUs (AMD EPYC), summing to 2.3 min.", "BoltzTraP2, band interpolation and Boltzmann transport, 4 runs (13 atoms, 8 bands): from 4 s (42 irreducible k-points) to 7 s (574 irreducible k-points) on 4 vCPUs (AMD EPYC), summing to 20 s.", "Together these used 40 vCPU-minutes."]}}